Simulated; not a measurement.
{"defect": "interstitial O", "place": "3.1 Å into the amorphous Al₂SiO₅ from interface 2, the N face, (000-1), of GaN under Al₂SiO₅", "stack": "Al₂SiO₅ on GaN(0001)", "series": ["interstitial O in a stack of Al₂SiO₅ on GaN(0001), by its depth at interface 2, the N face, (000-1), of GaN under Al₂SiO₅"], "model": "The clean cell has 275 atoms and is 11.5 × 11.5 Å in the plane. It repeats 13 Å of GaN and 11 Å of amorphous Al₂SiO₅, with no vacuum. The cell is a periodic stack of 13 Å of GaN(0001), at its own r²SCAN lattice in the plane, and 11 Å of amorphous Al₂SiO₅, of about 2.8 g/cm³. The channel's two faces have 14 Ga–O, 7 N–Al, 5 N–Si, 3 N–H and 1 Ga–H bonds. The film has just enough oxygen to close every shell. The learned potentials NEP89 and PET-MAD melted the film and cooled it over about 110 ps, with restraints that kept the faces' chosen bonds, the layers and a small dipole, and kept it from crystallising. It was chosen from several such quenches for a clean gap and a weak field in the channel, in r²SCAN. r²SCAN made and undid 12 defects in it, to let it settle, and relaxed its atoms and its period. A real interface has many local structures, and this is only one model.", "method": "Plane-wave PAW DFT in our DFT code, with waves that fade out about a cutoff of 510 eV and end at 561, the one k-point (¼, ¼, ¼) and 0.01 eV of Gaussian smearing. The meta-GGA r²SCAN and the screened hybrid HSE06 each relaxed all the atoms, at a fixed lattice. The learned potential PET-MAD, which knows no charge, relaxed 116 starts near this site and proposed 32 forms. Rough neutral single points, and then the relaxed states' orbitals, suggested which charges could be stable with the Fermi level between about -0.9 and 4.8 eV on HSE06's scale below. No charge past ±4 was tried, nor past ±2 in a cell that differs from the clean one only by an O atom or an added H. r²SCAN relaxed the likeliest forms, and some that were built by rule, with the charge +2, +1, 0, −1 or −2. In each charge that it held, it also relaxed any new form among the lowest two that another learned potential found from those forms and 32 or more distortions. That search had two rounds, whose starts and forms are counted together, repeats included. The second had more and other distortions, and handed up to twice as many forms to r²SCAN. HSE06 relaxed the lowest of them and further starts, with the charge +2, +1, 0, −1 or −2. Each charge's lowest state was then solved again, in every functional, with a free spin and a search for lower electronic states. A charge counts only if it stays at the defect. Its periodic images are removed by this study's own solution of Komsa and Pasquarello's model, with a Gaussian charge and a fitted dipole between layers of calculated permittivity, lined up at the far atoms. As a check, HSE06 relaxed each state again in a cell of twice the area, without that search. A layer's band edges are calculated apart, in the same functional on a k-mesh, and lined up by the potential at its inner atoms. They are the bulk material's, and lack a thin layer's confinement, though a monolayer's are those of the lone sheet. A crystal's have r²SCAN's shift from spin–orbit coupling, which nothing else has, and a glass's lie in the tails of its bands. No energy has vibrations or temperature.", "known_errors": "Against 10 measured levels of dangling bonds at Si and SiC under SiO₂, HSE06 was 0.58 eV off on average (28% of the gap). That failed our check, as it did no better between like cases than predicting no change. On Si its +1/0 levels were on average 0.31 eV too low (28%), and its 0/−1 levels 0.13 eV too high (12%). On SiC those of a C adatom over a second-layer C, which may not be the measured centre, were 2.01 eV too high (62%). On the hollow site, which was tried afterwards, its +1/0 level was 0.43 eV too low (13%), and its 0/−1 level 0.92 eV too high (28%). Against 46 measured levels of main-group defects in bulk crystals, placed in the middle of such stacks' channels, HSE06 gave a value for 43, and was 0.13 eV off on average (7% of the gap). That missed our marks, but beat predicting no change between like cases. Against 24 measured levels of transition metals placed likewise, HSE06 was 0.18 eV off on average (13% of the gap). That passed our check. Against 9 measured levels in insulators, which are less surely assigned, HSE06 gave a value for 7, and was 0.54 eV off on average (8% of the insulator's calculated gap), mostly too low. That missed our marks, but beat predicting no change between like cases. Against 36 measured valence offsets at insulators, HSE06 was 0.73 eV off on average (36% of their size), mostly too low. That missed our marks, but beat predicting no change between like cases. HSE06's isotropic hyperfine couplings were a median of 22% from 9 measured ones. That missed our marks, but beat predicting no change between like cases. A 4×4 k-mesh moved r²SCAN's formation energies of seven defects by up to 0.03 eV (about 1%) in a stack on Si that is 12 Å wide, and a Si vacancy's by 0.18 eV (about 5%) in one of 11 Å. The search for forms had one round unless the method says two, and it can miss a lower one, above all in a glass. After one round, a harder search put some charge over 0.1 eV lower in r²SCAN in 18 of 70 random defects, by 0.55 eV on average (19% of those formation energies) and up to 1.3. After two, a third round did so in 8 of 50 others, by 0.47 eV on average (23% of those formation energies) and up to 1.0. A state with fewer than two unpaired electrons had our DFT code's light search for lower electronic states, and its standard one lowered none of 180 such states. In 139 defects, VASP's r²SCAN levels on the same structures differed by 0.02 eV on average (0.8% of the first layer's HSE06 gap).", "notes": ["In HSE06's charge −1 and −2 the added atom has pushed one of the stack's own over 2 Å away. The place given is the added atom's, and the trap may lie several Å from it.", "The defect may have further levels in its own layer's wider gap, since a charge whose orbital lies in the bands of GaN can't be kept on it here.", "A level within about 1 eV of an edge of amorphous Al₂SiO₅ may be that of a carrier which the glass traps by itself, beside the defect.", "In the cell of twice the area, the stack rearranged far from the defect in charge −2, so that gives no check."], "conventions": "Edges, levels and orbitals count from each functional's own valence edge of GaN, where that layer comes nearest to the defect. A formation energy has the Fermi level there, and exchanges atoms with O₂ molecules. Atoms keep their numbers in the clean stack. The near atoms' places count from the defect's centre, with z across the layers. Each is at its periodic image nearest that, so a bond may cross the cell's edge. An IAO charge is an atom's charge in our DFT code's intrinsic atomic orbitals. A distortion includes any shift of whole layers against each other, which so small a cell can exaggerate.", "band_edges_eV": {"HSE06": {"GaN": {"valence": 0.0, "conduction": 3.21}, "amorphous Al₂SiO₅": {"valence": -0.9, "conduction": 4.81}}, "HISS": {"GaN": {"valence": 0.0, "conduction": 4.06}, "amorphous Al₂SiO₅": {"valence": -1.15, "conduction": 5.61}}, "TASK": {"GaN": {"valence": 0.0, "conduction": 3.11}, "amorphous Al₂SiO₅": {"valence": -0.72, "conduction": 5.8}}, "r²SCAN": {"GaN": {"valence": 0.0, "conduction": 2.36}, "amorphous Al₂SiO₅": {"valence": -0.66, "conduction": 3.96}}, "G₀W₀ from HSE06, in the bulk crystal, on HSE06's scale, with no like correction to the defect's levels": {"known_error": "G₀W₀'s edges aren't shown to be better than the hybrids'. It has no vertex terms or vibrations, its gap of Si is 1.41 eV, or 26% over the 1.12 measured at room temperature, and a start from r²SCAN made seven crystals' gaps 6 to 15% narrower.", "GaN": {"valence": -0.8, "conduction": 3.11}}}, "lowest held charges as the Fermi level rises through the gap of GaN": {"HSE06": ["+1", "0", "−2"], "HISS": ["+1", "0", "−2"], "TASK": ["0", "−2"], "r²SCAN": ["0", "−2"]}, "charge_transition_levels": [{"charges": "+1/0", "eV": {"HSE06": 0.29, "HISS": 0.66, "TASK": -0.45, "r²SCAN": -0.36}, "against GaN": {"in the gap": ["HSE06", "HISS"], "under the valence edge": ["TASK", "r²SCAN"]}, "in_HSE06": {"both_charges_can_be_the_lowest": true, "mass_weighted_distortion_angstrom_root_u": 7.8, "note": "The two charges differ in their bonds, so the distortion and any relaxation energy include that rebonding, which may have a barrier.", "from the edges of GaN, eV": {"over_valence": 0.29, "under_conduction": 2.93}, "from the edges of amorphous Al₂SiO₅, eV": {"over_valence": 1.19, "under_conduction": 4.53}, "at the fixed atoms of charge +1": {"vertical_level_eV": 2.42, "relaxation_energy_eV": 2.14}, "eV in a cell of twice the area": 0.36}}, {"charges": "0/−1", "eV": {"HSE06": 2.12, "HISS": 2.42, "TASK": 1.26, "r²SCAN": 1.37}, "against GaN": {"in the gap": ["HSE06", "HISS", "TASK", "r²SCAN"]}, "in_HSE06": {"both_charges_can_be_the_lowest": false, "mass_weighted_distortion_angstrom_root_u": 19.0, "note": "The two charges differ in their bonds, so the distortion and any relaxation energy include that rebonding, which may have a barrier.", "from the edges of GaN, eV": {"over_valence": 2.12, "under_conduction": 1.09}, "from the edges of amorphous Al₂SiO₅, eV": {"over_valence": 3.02, "under_conduction": 2.7}, "eV in a cell of twice the area": 2.06}}, {"charges": "0/−2", "eV": {"HSE06": 1.9, "HISS": 2.29, "TASK": 1.03, "r²SCAN": 1.18}, "against GaN": {"in the gap": ["HSE06", "HISS", "TASK", "r²SCAN"]}, "in_HSE06": {"both_charges_can_be_the_lowest": true, "note": "The two charges differ in their bonds, so the distortion and any relaxation energy include that rebonding, which may have a barrier.", "from the edges of GaN, eV": {"over_valence": 1.9, "under_conduction": 1.31}, "from the edges of amorphous Al₂SiO₅, eV": {"over_valence": 2.8, "under_conduction": 2.91}}}, {"charges": "−1/−2", "eV": {"HSE06": 1.69, "HISS": 2.16, "TASK": 0.81, "r²SCAN": 0.99}, "against GaN": {"in the gap": ["HSE06", "HISS", "TASK", "r²SCAN"]}, "in_HSE06": {"both_charges_can_be_the_lowest": false, "note": "The two charges differ in their bonds, so the distortion and any relaxation energy include that rebonding, which may have a barrier.", "from the edges of GaN, eV": {"over_valence": 1.69, "under_conduction": 1.52}, "from the edges of amorphous Al₂SiO₅, eV": {"over_valence": 2.59, "under_conduction": 3.13}, "at the fixed atoms of charge −1": {"vertical_level_eV": 3.96, "relaxation_energy_eV": 2.27}}}], "U = E(q+1) + E(q−1) − 2E(q), in eV, by q": {"0": {"HSE06": 1.83, "HISS": 1.76, "TASK": 1.71, "r²SCAN": 1.73}, "−1": {"HSE06": -0.43, "HISS": -0.26, "TASK": -0.44, "r²SCAN": -0.38}}, "charge_states": [{"charge": "+1", "formation_energy_eV": {"HSE06": 0.54, "HISS": 0.08, "r²SCAN": 1.08}, "in_HSE06": {"net_spin_moment_mu_B": 1, "atoms": [{"atom": "O276", "bonds_angstrom": {"O200": 1.301, "Al243": 1.944}, "bond_angles_degrees": [116.1], "iao_charge": -0.12}, {"atom": "O200", "bonds_angstrom": {"O276": 1.301, "Si179": 1.766}, "bond_angles_degrees": [112.5], "iao_charge": -0.24, "iao_charge_in_the_clean_stack": -0.91}, {"atom": "Al184", "bonds_angstrom": {"O191": 1.771, "O207": 1.793, "O188": 1.849, "N10": 1.853}, "bond_angles_degrees": [101.3, 101.8, 107.6, 110.6, 110.8, 124.0], "iao_charge": 1.26, "iao_charge_in_the_clean_stack": 1.26}, {"atom": "O251", "bonds_angstrom": {"Si169": 1.663, "Al230": 1.83}, "bond_angles_degrees": [128.0], "iao_charge": -0.9, "iao_charge_in_the_clean_stack": -0.9}, {"atom": "Al243", "bonds_angstrom": {"O260": 1.713, "O245": 1.73, "O227": 1.732, "O276": 1.944}, "bond_angles_degrees": [92.4, 97.2, 101.6, 107.6, 117.8, 133.1], "iao_charge": 1.4, "iao_charge_in_the_clean_stack": 1.41}, {"atom": "Al246", "bonds_angstrom": {"O226": 1.725, "O218": 1.737, "O203": 1.794, "O193": 1.816}, "bond_angles_degrees": [98.9, 99.5, 105.0, 107.0, 107.2, 136.9], "iao_charge": 1.39, "iao_charge_in_the_clean_stack": 1.35}, {"atom": "O260", "bonds_angstrom": {"Si215": 1.571, "Al243": 1.713}, "bond_angles_degrees": [143.0], "iao_charge": -0.91, "iao_charge_in_the_clean_stack": -0.86}], "new_bonds_angstrom": {"O200–O276": 1.3, "Al206–O249": 2.09, "Al243–O276": 1.94}, "broken_bonds_angstrom": {"Al184–O251": 2.44, "O200–Al243": 2.77, "Al246–O260": 2.82}, "largest_move_of_a_host_atom_angstrom": {"within 5 Å": 0.64, "beyond": 0.58}, "hirshfeld_spins": {"O276": 0.55, "O200": 0.34}, "hyperfine_couplings_MHz": [{"atom": "O276", "isotope": "O-17", "isotropic": -65.8, "principal_values": [-273.6, 36.8, 39.4]}, {"atom": "O200", "isotope": "O-17", "isotropic": -55.1, "principal_values": [-187.1, 9.0, 12.8]}, {"atom": "O224", "isotope": "O-17", "isotropic": -7.6, "principal_values": [-14.5, -4.2, -4.1]}, {"atom": "O213", "isotope": "O-17", "isotropic": -6.1, "principal_values": [-12.7, -2.9, -2.8]}], "localised_orbitals": [{"eV": 1.32, "spin": "down", "filling": 0.0, "share_on_the_near_atoms": 0.98, "largest_shares": {"O276": 0.54, "O200": 0.33}}], "included_correction_for_periodic_images_eV": 0.14, "near_atoms_angstrom": {"O276": [0.54, -0.12, -0.7], "O200": [-0.35, 0.81, -0.49], "O224": [0.97, -0.64, 1.87], "Al243": [-0.16, -1.85, -1.23], "Al181": [-0.48, 0.15, 2.36], "O245": [-1.71, -1.19, -1.62], "O213": [-0.37, 1.84, 1.94], "Si179": [-0.33, 2.05, -1.75], "O242": [-2.03, -0.49, 1.93], "O227": [0.37, -3.02, -0.06], "O196": [0.27, 1.25, -2.92], "Si209": [-3.1, -1.08, -0.83], "O260": [0.93, -2.14, -2.52], "O236": [-3.43, 0.36, -0.15], "O252": [2.69, 2.17, -0.33], "O226": [2.81, 0.08, -2.12], "Al223": [-3.0, 2.14, -0.22], "Si169": [1.47, -4.13, 0.19], "Al246": [3.5, -1.14, -3.12], "O188": [1.89, 4.32, 1.5], "Si215": [1.48, -3.25, -3.48], "O207": [1.83, -4.38, 1.8], "Al230": [-1.24, 5.18, -0.07], "O218": [4.64, -1.8, -1.99], "O193": [2.9, -2.57, -4.07], "O251": [0.92, -5.65, -0.18], "O191": [-1.06, 5.48, 1.86], "Al184": [0.67, 5.5, 2.22], "O203": [4.44, -0.31, -4.4], "N10": [0.65, 5.37, 4.07]}}, "change of HSE06's formation energy in a cell of twice the area, eV": -0.1, "higher_forms_without_the_electronic_search": {"r²SCAN": [{"eV_higher": 0.46, "net_spin_moment_mu_B": 1, "new_bonds_angstrom": {"Al178–O276": 2.1, "O180–O276": 1.33, "O198–Al246": 2.04, "O204–Si269": 1.83, "O219–Al232": 2.17, "Al231–O256": 2.16}, "broken_bonds_angstrom": {"O154–Al235": 2.97, "Al174–O211": 2.64, "Al178–O241": 2.59, "O204–Al220": 2.34, "O219–Al222": 2.84}}, {"eV_higher": 0.74, "net_spin_moment_mu_B": 1, "new_bonds_angstrom": {"Al176–O276": 2.05, "O180–O276": 1.34, "O217–Al222": 2.19, "O219–Al232": 2.18}, "broken_bonds_angstrom": {"Al174–O211": 2.49, "Al178–O241": 2.62, "O219–Al222": 2.82}}]}}, {"charge": "0", "formation_energy_eV": {"HSE06": 0.83, "HISS": 0.74, "r²SCAN": 0.72}, "in_HSE06": {"net_spin_moment_mu_B": 0, "atoms": [{"atom": "O276", "bonds_angstrom": {"O200": 1.423, "Al243": 1.878, "Al181": 2.116}, "bond_angles_degrees": [100.5, 113.3, 129.2], "iao_charge": -0.42}, {"atom": "O200", "bonds_angstrom": {"O276": 1.423, "Si179": 1.66, "Al223": 2.279}, "bond_angles_degrees": [92.3, 122.0, 144.9], "iao_charge": -0.46, "iao_charge_in_the_clean_stack": -0.91}, {"atom": "Al243", "bonds_angstrom": {"O245": 1.763, "O227": 1.772, "O260": 1.843, "O276": 1.878}, "bond_angles_degrees": [92.3, 95.2, 104.7, 116.9, 122.6, 127.2], "iao_charge": 1.4, "iao_charge_in_the_clean_stack": 1.41}], "new_bonds_angstrom": {"Al181–O276": 2.12, "O200–Al223": 2.28, "O200–O276": 1.42, "Al243–O276": 1.88}, "broken_bonds_angstrom": {"O200–Al243": 2.77}, "largest_move_of_a_host_atom_angstrom": {"within 5 Å": 1.11, "beyond": 0.27}, "included_correction_for_periodic_images_eV": 0.0, "near_atoms_angstrom": {"O276": [0.0, 0.0, 0.0], "O200": [-0.81, 1.08, -0.45], "Al243": [-0.02, -1.47, -1.16], "Al181": [-0.38, 0.07, 2.08], "O224": [1.08, -0.89, 1.99], "O245": [-1.67, -1.21, -1.73], "Si179": [-0.37, 2.05, -1.72], "O213": [-0.25, 1.83, 1.98], "O242": [-2.04, -0.49, 1.91], "O227": [0.43, -2.86, -0.15], "O196": [0.28, 1.11, -2.78], "O260": [1.24, -1.91, -2.43], "Si209": [-3.07, -1.1, -0.96], "O226": [2.77, 0.14, -2.01], "O236": [-3.47, 0.32, -0.29], "Al223": [-2.88, 2.04, -0.31], "O252": [2.75, 2.24, -0.27]}}, "change of HSE06's formation energy in a cell of twice the area, eV": -0.02, "higher_forms_without_the_electronic_search": {"r²SCAN": [{"eV_higher": 0.46, "net_spin_moment_mu_B": 0, "new_bonds_angstrom": {"N14–O224": 1.49, "Al174–O251": 2.28, "Al181–O200": 1.78, "Al181–O276": 1.87, "O200–Al223": 2.02, "Al243–O276": 1.97, "Si262–O276": 1.71}, "broken_bonds_angstrom": {"N12–Al181": 3.19, "N14–Si262": 2.69, "Al181–O224": 2.76, "Al184–O251": 2.51, "O200–Al243": 3.15, "O239–Si269": 2.77}}, {"eV_higher": 0.52, "net_spin_moment_mu_B": 0, "new_bonds_angstrom": {"Al181–O200": 1.87, "Al181–O276": 1.77, "O200–Al223": 1.9, "Al243–O276": 1.74}, "broken_bonds_angstrom": {"N12–Al181": 3.21, "O200–Al243": 3.27, "O239–Si269": 2.73}}, {"eV_higher": 0.98, "net_spin_moment_mu_B": 0, "new_bonds_angstrom": {"Si173–O276": 1.75, "O226–O276": 1.55}}, {"eV_higher": 1.18, "net_spin_moment_mu_B": 2, "new_bonds_angstrom": {"Si173–O276": 1.57, "Al174–O251": 2.08, "Al176–O236": 1.86, "Al194–O252": 1.89, "O218–Al261": 1.8, "Al253–O276": 1.76}, "broken_bonds_angstrom": {"O171–Al174": 2.85, "Si173–O252": 3.16, "Al176–O218": 3.22, "Al184–O251": 2.77, "O250–Al261": 2.96}}, {"eV_higher": 1.29, "net_spin_moment_mu_B": 0, "new_bonds_angstrom": {"Al176–O276": 1.79, "O180–O276": 1.51, "Si269–O276": 1.71}, "broken_bonds_angstrom": {"O180–Si269": 2.87}}, {"eV_higher": 1.5, "net_spin_moment_mu_B": 0, "new_bonds_angstrom": {"Al181–O200": 1.98, "O226–O276": 1.51, "Al243–O276": 1.95}}, {"eV_higher": 1.9, "net_spin_moment_mu_B": 0, "new_bonds_angstrom": {"Si262–O276": 1.66, "O268–O276": 1.45}, "broken_bonds_angstrom": {"O239–Si269": 2.49, "Si262–O268": 2.55}}]}}, {"charge": "−1", "formation_energy_eV": {"HSE06": 2.95, "HISS": 3.16, "r²SCAN": 2.09}, "in_HSE06": {"net_spin_moment_mu_B": 1, "atoms": [{"atom": "O276", "bonds_angstrom": {"Si173": 1.568, "Al253": 1.768}, "bond_angles_degrees": [123.7], "iao_charge": -0.9}, {"atom": "O252", "bonds_angstrom": {"Al194": 1.897, "Al253": 1.903}, "bond_angles_degrees": [95.3], "iao_charge": -0.49, "iao_charge_in_the_clean_stack": -0.91}, {"atom": "O171", "bonds_angstrom": {"Si179": 1.64, "Al253": 1.802}, "bond_angles_degrees": [134.9], "iao_charge": -0.91, "iao_charge_in_the_clean_stack": -0.88}, {"atom": "Al174", "bonds_angstrom": {"O270": 1.681, "O250": 1.765, "O266": 1.842, "O211": 1.933}, "bond_angles_degrees": [91.3, 105.8, 112.0, 112.1, 113.4, 122.0], "iao_charge": 1.38, "iao_charge_in_the_clean_stack": 1.35}, {"atom": "Si173", "bonds_angstrom": {"O226": 1.562, "O276": 1.568, "O183": 1.643, "O187": 1.702}, "bond_angles_degrees": [90.0, 107.2, 109.5, 115.3, 115.8, 116.3], "iao_charge": 1.79, "iao_charge_in_the_clean_stack": 1.79}, {"atom": "Al176", "bonds_angstrom": {"O180": 1.683, "O187": 1.742, "O236": 1.856, "O241": 1.884}, "bond_angles_degrees": [79.7, 105.6, 110.7, 113.5, 119.9, 123.6], "iao_charge": 1.38, "iao_charge_in_the_clean_stack": 1.39}, {"atom": "O218", "bonds_angstrom": {"Al246": 1.766, "Al261": 1.813, "Al178": 1.826}, "bond_angles_degrees": [94.8, 118.4, 130.3], "iao_charge": -0.92, "iao_charge_in_the_clean_stack": -0.92}, {"atom": "O250", "bonds_angstrom": {"Al174": 1.765, "Al232": 1.797, "Al253": 1.889}, "bond_angles_degrees": [114.6, 116.4, 120.2], "iao_charge": -0.9, "iao_charge_in_the_clean_stack": -0.87}], "new_bonds_angstrom": {"Si173–O276": 1.57, "Al176–O236": 1.86, "Al194–O252": 1.9, "O218–Al261": 1.81, "Al253–O276": 1.77}, "broken_bonds_angstrom": {"O171–Al174": 2.94, "Si173–O252": 3.23, "Al176–O218": 3.27, "O250–Al261": 2.92}, "largest_move_of_a_host_atom_angstrom": {"within 5 Å": 2.29, "beyond": 0.85}, "hirshfeld_spins": {"O252": 0.83}, "hyperfine_couplings_MHz": [{"atom": "O252", "isotope": "O-17", "isotropic": -45.0, "principal_values": [-315.3, 90.1, 90.3]}, {"atom": "O259", "isotope": "O-17", "isotropic": -24.2, "principal_values": [-40.9, -15.8, -15.8]}, {"atom": "Al253", "isotope": "Al-27", "isotropic": -22.4, "principal_values": [-23.7, -23.4, -20.1]}, {"atom": "O276", "isotope": "O-17", "isotropic": -6.5, "principal_values": [-22.1, 1.2, 1.3]}], "localised_orbitals": [{"eV": 3.24, "spin": "down", "filling": 0.0, "share_on_the_near_atoms": 0.95, "largest_shares": {"O252": 0.79}}], "included_correction_for_periodic_images_eV": 0.14, "near_atoms_angstrom": {"O200": [-0.08, 0.37, -0.48], "Al243": [-0.01, -1.26, -1.19], "Si179": [-0.25, 1.74, -1.38], "Al181": [-0.46, 0.14, 2.21], "O224": [1.02, -0.7, 1.9], "O213": [-0.41, 1.87, 1.92], "O227": [0.45, -2.67, -0.17], "O245": [-1.74, -1.19, -1.77], "O242": [-2.06, -0.5, 1.9], "O196": [0.33, 1.34, -2.8], "O171": [0.36, 3.13, -0.73], "O260": [1.21, -1.73, -2.5], "O276": [2.68, 2.05, -0.22], "Si209": [-3.11, -1.15, -0.98], "O226": [2.98, 0.17, -2.07], "O236": [-3.64, 0.28, -0.25], "Al223": [-2.98, 2.17, -0.18], "Si173": [3.51, 1.48, -1.41], "Al253": [1.98, 3.68, -0.19], "Al246": [3.24, -1.15, -3.12], "O241": [-4.63, -1.34, -1.71], "O218": [4.22, -2.27, -2.17], "O180": [5.16, -1.09, 0.57], "O183": [3.88, 2.7, -2.46], "O211": [1.88, -4.33, -2.6], "O187": [5.17, 1.24, -1.1], "Al176": [-5.43, -0.14, -0.5], "O250": [2.22, 4.77, -1.71], "Al261": [3.54, -3.91, -1.81], "O266": [-0.9, 5.16, -1.99], "O252": [3.75, 4.29, 0.16], "Al174": [0.82, 5.32, -2.64], "Al194": [3.51, 4.45, 2.03], "O270": [0.78, 4.65, -4.18], "Al232": [3.69, 4.48, -2.69], "Al178": [-5.55, -2.86, -2.43]}}, "change of HSE06's formation energy in a cell of twice the area, eV": -0.08, "higher_forms_without_the_electronic_search": {"r²SCAN": [{"eV_higher": 0.28, "net_spin_moment_mu_B": 1, "new_bonds_angstrom": {"Si173–O276": 1.74, "Al176–O276": 1.94}}, {"eV_higher": 0.38, "net_spin_moment_mu_B": 1, "new_bonds_angstrom": {"Si173–O276": 1.66, "O217–Al222": 2.11, "Al234–O276": 1.81}, "broken_bonds_angstrom": {"Si173–O187": 2.72, "O183–Al234": 2.85}}, {"eV_higher": 0.5, "net_spin_moment_mu_B": 1, "new_bonds_angstrom": {"O200–Al223": 1.82, "Al243–O276": 1.76}, "broken_bonds_angstrom": {"O200–Al243": 3.17}}]}}, {"charge": "−2", "formation_energy_eV": {"HSE06": 4.63, "HISS": 5.31, "r²SCAN": 3.08}, "in_HSE06": {"net_spin_moment_mu_B": 0, "atoms": [{"atom": "O276", "bonds_angstrom": {"Si173": 1.571, "Al253": 1.774}, "bond_angles_degrees": [121.1], "iao_charge": -0.92}, {"atom": "N1", "bonds_angstrom": {"Ga16": 1.831, "Ga17": 1.851, "Ga28": 1.855}, "bond_angles_degrees": [112.9, 113.9, 115.4], "iao_charge": -0.92, "iao_charge_in_the_clean_stack": -0.93}, {"atom": "Al194", "bonds_angstrom": {"O252": 1.725, "O259": 1.729, "O237": 1.747, "O188": 1.811}, "bond_angles_degrees": [92.7, 108.8, 110.4, 111.8, 114.2, 116.5], "iao_charge": 1.34, "iao_charge_in_the_clean_stack": 1.28}, {"atom": "O154", "bonds_angstrom": {"Si238": 1.594, "Ga139": 1.811}, "bond_angles_degrees": [151.1], "iao_charge": -0.87, "iao_charge_in_the_clean_stack": -0.85}, {"atom": "Al235", "bonds_angstrom": {"O157": 1.702, "O153": 1.802, "O203": 1.807, "O185": 1.847}, "bond_angles_degrees": [94.1, 104.7, 106.6, 110.0, 112.2, 125.7], "iao_charge": 1.33, "iao_charge_in_the_clean_stack": 1.32}, {"atom": "O171", "bonds_angstrom": {"Si179": 1.676, "Al253": 1.833, "Al230": 2.065}, "bond_angles_degrees": [109.0, 122.1, 128.2], "iao_charge": -0.87, "iao_charge_in_the_clean_stack": -0.88}, {"atom": "Al174", "bonds_angstrom": {"O270": 1.672, "O250": 1.696, "O266": 1.839, "O211": 1.892}, "bond_angles_degrees": [99.2, 105.7, 108.8, 112.1, 115.1, 115.2], "iao_charge": 1.38, "iao_charge_in_the_clean_stack": 1.35}, {"atom": "Si173", "bonds_angstrom": {"O276": 1.571, "O226": 1.572, "O183": 1.637, "O187": 1.708}, "bond_angles_degrees": [89.8, 106.7, 111.4, 114.3, 115.3, 117.1], "iao_charge": 1.79, "iao_charge_in_the_clean_stack": 1.79}], "new_bonds_angstrom": {"O171–Al230": 2.07, "Si173–O276": 1.57, "Al176–O204": 1.85, "Al176–O236": 1.83, "O191–Si205": 1.95, "Al194–O252": 1.73, "O218–Al261": 1.8, "Al232–O252": 2.0, "Al253–O276": 1.77}, "broken_bonds_angstrom": {"N1–Al194": 3.01, "O154–Al235": 2.51, "O171–Al174": 3.25, "Si173–O252": 3.13, "Al176–O218": 3.76, "Al176–O241": 2.66, "O191–Al230": 2.4, "Al246–O260": 2.69, "O250–Al261": 3.21}, "largest_move_of_a_host_atom_angstrom": {"within 5 Å": 2.29, "beyond": 0.94}, "included_correction_for_periodic_images_eV": 0.46, "near_atoms_angstrom": {"O200": [-0.2, 0.41, -0.37], "Al243": [-0.14, -1.28, -1.04], "Al181": [-0.45, 0.32, 2.09], "O224": [1.03, -0.55, 1.87], "Si179": [-0.36, 1.75, -1.32], "O245": [-1.83, -1.19, -1.61], "O227": [0.35, -2.71, -0.02], "O242": [-2.0, -0.51, 1.87], "O213": [-0.42, 2.07, 1.91], "O196": [0.32, 1.38, -2.71], "O260": [0.95, -1.75, -2.38], "O276": [2.36, 2.01, -0.38], "O171": [0.08, 3.24, -0.67], "Si209": [-3.25, -1.21, -0.9], "O226": [2.94, 0.1, -2.11], "Al223": [-3.05, 2.16, -0.15], "O236": [-3.73, 0.25, -0.12], "Si173": [3.37, 1.46, -1.45], "Al253": [1.83, 3.7, -0.4], "O188": [1.79, 4.29, 1.42], "Al230": [-1.12, 4.89, -0.34], "O187": [5.0, 1.28, -0.96], "O183": [3.82, 2.64, -2.5], "O250": [1.86, 4.59, -1.98], "O211": [1.88, -4.26, -2.66], "O252": [3.57, 4.41, -0.41], "O266": [-0.88, 5.22, -2.16], "O259": [4.47, 3.11, 1.91], "Al194": [3.59, 4.47, 1.32], "Al174": [0.77, 5.46, -2.94], "O203": [4.47, -0.37, -4.42], "Si238": [3.65, 0.87, -5.26], "Ga16": [3.31, 2.88, 4.77], "O270": [0.68, 4.98, -4.54], "O185": [-5.37, -2.48, -4.31], "O237": [4.52, -5.43, 1.91], "N1": [3.72, 4.6, 4.32], "O154": [3.87, 0.28, -6.72], "Ga28": [2.86, -5.61, 4.71], "Al235": [5.38, -1.39, -5.61], "O157": [-4.81, -0.87, -6.59], "O153": [4.29, -2.47, -6.55], "Ga17": [5.43, 5.1, 4.84], "Ga139": [3.65, 0.38, -8.52]}}, "higher_forms_without_the_electronic_search": {"r²SCAN": [{"eV_higher": 0.2, "net_spin_moment_mu_B": 0, "new_bonds_angstrom": {"Si173–O276": 1.72, "Al176–O276": 1.84, "O218–Al261": 1.85, "O226–Si238": 1.87, "Al231–O256": 2.07, "Al246–O276": 1.84}, "broken_bonds_angstrom": {"Al174–O211": 3.07, "O250–Al261": 3.08}}, {"eV_higher": 0.28, "net_spin_moment_mu_B": 0, "new_bonds_angstrom": {"Al176–O236": 2.07, "Si179–O276": 1.9, "Al181–O200": 1.85, "Al181–O276": 1.91, "O200–Al223": 1.76, "Al206–O249": 2.06, "Al243–O276": 1.77}, "broken_bonds_angstrom": {"N12–Al181": 3.28, "Al174–O211": 2.61, "O200–Al243": 3.22, "Al246–O260": 2.51}}, {"eV_higher": 0.63, "net_spin_moment_mu_B": 0, "new_bonds_angstrom": {"Si173–O276": 1.7, "Al176–O276": 1.9, "O226–Si238": 1.89, "Al246–O276": 1.85}, "broken_bonds_angstrom": {"O193–Al246": 2.46}}]}}], "charges_tried_and_not_held": {"HSE06": {"+2": "a hole lay in the stack's own filled states, wholly or in part"}, "r²SCAN": {"+2": "a hole lay in the stack's own filled states, wholly or in part"}}, "agreement_of_the_functionals": {"formation_energies_of_one_sign": "4 of 4"}, "run_times": ["r²SCAN relaxation in our DFT code (275 atoms): 123 s on 16 vCPUs (AMD EPYC).", "search of the defect's forms with the learned potential PET-MAD, 2 runs (276 atoms): 628 to 900 s each on 16 vCPUs (AMD EPYC).", "r²SCAN single point with a search for lower states in our DFT code (275 atoms): 134 s on 16 vCPUs (AMD EPYC).", "r²SCAN rough single points on the proposed forms in our DFT code, 8 runs (276 atoms): 144 to 213 s each on 16 vCPUs (AMD EPYC 9755, Intel Xeon, Intel Xeon 6975P-C).", "r²SCAN relaxation in our DFT code, 43 runs (275 to 276 atoms): 12 to 42 s each on one H100.", "relaxations with a learned potential, and not DFT, 8 runs (276 atoms): 10 to 22 s each on one shared H100.", "r²SCAN single point with a search for lower states in our DFT code, 8 runs (276 atoms): 13 to 21 s each on one H100.", "HSE06 relaxation in our DFT code (275 atoms): 426 s on 16 vCPUs (AMD EPYC).", "HSE06 single point with a search for lower states in our DFT code (275 atoms): 43 s on one H200.", "HSE06 relaxation in our DFT code, 9 runs (276 to 551 atoms): 26 to 123 s each on one H100.", "HSE06 single point with a search for lower states in our DFT code, 6 runs (276 atoms): 43 to 151 s each on one H100.", "HISS single point with a search for lower states in our DFT code, 5 runs (275 to 276 atoms): 57 to 83 s each on one H100.", "TASK single point with a search for lower states in our DFT code, 4 runs (276 atoms): 14 to 22 s each on one H100.", "TASK single point with a search for lower states in our DFT code (275 atoms): 131 s on 16 vCPUs (AMD EPYC).", "HSE06 relaxation in our DFT code (550 atoms): 34 s on one H200."]}